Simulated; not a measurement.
{"material": "amorphous SiO₂/largely crystalline HfO₂ with an oxide layer of 50% Ce and 50% Dy", "family": "dipole layers between amorphous silica and largely crystalline hafnia", "design": {"dopant": "Ce", "codopant": "Dy", "share": 50}, "added_cations_1e14_per_cm2": {"Ce": 3.63, "Dy": 3.63}, "method": "Learned potentials made this structure. NEP89 quenched the two films, and PET-MAD relaxed them, and then, with every mass set to 25 u, melted the middle of the stack at 5000 K, held it at 3200 K for 4.5 ps, cooled it to 1400 K in 9 ps and then to 100 K, and relaxed it. r²SCAN in our DFT code at 500 eV (PAW, Γ point, dipole correction) then relaxed it for up to 12 steps, towards 0.12 eV/Å. Atoms tagged 0 stayed where the potentials put them, and those tagged 2 moved as one body. The undoped stacks' and crystalline oxides' values were calculated beforehand in our DFT code, with the same PAW files. A threshold shift is the vacuum step of a blank, which is the same stack with a layer of HfO₂, less this stack's. The learned potential is poor for open 4f shells, so it melted Y in place of Dy, and only the DFT relaxation tells the two apart. There Dy is trivalent, with its 4f electrons held in the core, so their levels are left out of the gap.", "check_against_measurements": "This method missed its check: for six elements, differences between mean shifts were 0.32 V off, where 0.25 was allowed and predicting no change gives 0.44. That supports a large change's direction, and not its size. The other quantities are unchecked. No measured shift was compared for Ce. Measured with Dy alone, in other stacks: about −0.25 V from a 1 nm cap, of which an unknown share reached the interface (Van Elshocht et al., Journal of Vacuum Science and Technology B 27, 209, 2009).", "limits": "There is no silicon channel, gate metal or fixed charge, and the layer was put at the interface by hand. The potentials have no explicit long-range electrostatics. PET-MAD's energies favour large dipoles more than r²SCAN's do, so it probably exaggerates differences between layers. The slab's free faces can set its gap. The melt's height is fixed by an assumed volume for each oxide, which the added thickness mostly repeats.", "note": "This is one small glass. Its step scatters from glass to glass by 0.6 to 1.2 V, depending on the layer, so only the mean of many is a prediction. A state's shares are as our DFT code divides it among the atoms, and another division would give other shares.", "caution": "Some of these results are doubtful; see the notes after them.", "zero_of_the_shifts": "The blank only adds HfO₂ to HfO₂, which should shift nothing, yet its vacuum step lies 0.26 ± 0.05 V from that of the stack with no layer, for an unknown cause. So the zero of these shifts is unsure by about that much, and those from the blank were mostly more negative than the measured ones.", "threshold_shift_of_all_cells_V": {"mean": -0.493, "standard_error": 0.064, "cells": 121, "mean_from_the_stack_with_no_layer": -0.224}, "r2SCAN": {"vacuum_step_hafnia_less_silica_eV": -1.123, "slab_gap_eV": 1.495, "highest_filled_state_shares": {"Si": 0.0, "O": 0.95, "Hf": 0.04, "Ce": 0.0, "Dy": 0.0}, "lowest_empty_state_shares": {"Si": 0.0, "O": 0.04, "Hf": 0.0, "Ce": 0.95, "Dy": 0.0}, "threshold_shift_V": -0.493, "largest_force_left_eV_per_angstrom": 0.84, "dopants": {"Ce": {"effective_coordination_number": 5.11, "oxygen_bond_angstrom": 2.224, "share_of_its_oxygens_on_Si": 0.36, "share_of_its_oxygens_on_Hf": 0.68}, "Dy": {"effective_coordination_number": 5.78, "oxygen_bond_angstrom": 2.285, "share_of_its_oxygens_on_Si": 0.33, "share_of_its_oxygens_on_Hf": 0.62}}, "Si_O_Si_bridges": 42, "oxygens_on_one_Si": 12, "O_O_bonds": 0}, "structure_from_the_learned_potentials": {"cell_angstrom": [10.5, 10.5, 29.0], "elements": "Si O Si O O O O O O Si O O O O Si Si O Si O Si O O O O Si O Si Si O O Si O O Si Si Si O O O Si O Si O O O Si Si Si Si O O O O O O O O O O O Si Si O O Si O O Si O O O O Hf O O O O O O O O O O O Hf Hf Hf O Hf O O O O O Hf Hf O O Hf O Hf O O O Hf O O O O Hf Hf O O Hf O O O O Hf Hf O O Hf Hf O O Hf O O Hf O O O Hf Hf O O O Hf O Hf O Hf O Ce Dy O O O O O Dy Ce O O O O O Ce O Dy O O Dy Ce O", "tags": "1110101011001010111000011000011000001001101011011110011011100010000111001111212221121112122211122121222212112221222121112112111221111221122122221111111111111111111111", "positions_angstrom": [[6.839, 3.891, 13.705], [1.758, 1.929, 10.649], [4.805, 9.815, 11.608], [9.895, 1.526, 6.218], [5.644, 3.08, 12.928], [2.95, 8.216, 5.496], [4.114, 8.81, 12.681], [3.954, 6.67, 8.921], [9.912, 1.233, 10.058], [2.572, 1.437, 11.955], [7.539, 0.433, 5.449], [5.524, 9.154, 5.421], [1.279, 7.233, 11.98], [8.316, 4.594, 7.861], [7.83, 10.252, 11.67], [4.426, 3.384, 8.744], [9.073, 2.197, 17.095], [7.302, 4.323, 9.087], [4.175, 5.179, 12.01], [0.412, 2.685, 6.761], [1.203, 8.597, 7.407], [1.874, 0.763, 8.385], [1.94, 2.366, 6.344], [7.542, 5.535, 10.146], [7.781, 6.13, 11.646], [10.326, 4.081, 6.196], [7.068, 9.426, 5.891], [8.041, 10.284, 8.491], [0.317, 2.795, 8.39], [4.972, 8.96, 10.21], [5.721, 6.048, 15.589], [9.375, 7.399, 7.441], [2.1, 6.208, 6.99], [9.219, 7.242, 5.824], [4.06, 9.236, 6.15], [2.875, 1.327, 7.195], [8.217, 1.344, 11.954], [3.12, 4.274, 8.415], [8.546, 5.795, 5.499], [8.924, 2.298, 10.84], [6.272, 10.196, 12.158], [1.636, 7.568, 6.217], [6.819, 7.428, 11.746], [5.764, 4.244, 8.39], [7.759, 2.998, 9.935], [4.426, 3.587, 11.93], [8.265, 1.59, 6.326], [3.942, 8.294, 9.156], [1.337, 7.464, 10.408], [4.565, 3.119, 10.364], [7.731, 10.057, 10.042], [0.289, 7.352, 5.291], [3.415, 0.221, 6.152], [9.268, 6.264, 12.267], [2.5, 8.508, 9.897], [9.588, 9.929, 8.155], [6.953, 5.18, 12.717], [3.07, 2.892, 12.551], [8.888, 9.413, 12.523], [7.849, 1.303, 7.905], [10.303, 8.498, 8.205], [2.657, 5.803, 8.465], [1.551, 6.025, 9.63], [7.112, 9.356, 7.523], [8.732, 4.411, 6.318], [4.313, 8.902, 7.702], [8.168, 8.371, 5.29], [0.842, 1.611, 9.366], [3.862, 0.606, 11.436], [10.472, 8.086, 9.761], [4.19, 2.051, 7.841], [7.878, 3.098, 5.825], [2.045, 1.119, 19.189], [7.12, 10.071, 15.365], [1.851, 4.542, 17.151], [10.436, 0.12, 15.468], [0.478, 4.157, 23.709], [4.187, 6.197, 15.172], [3.98, 4.158, 23.71], [0.479, 9.407, 23.71], [9.231, 1.748, 21.7], [4.011, 0.512, 20.102], [0.816, 7.296, 17.676], [7.48, 9.406, 23.709], [9.206, 1.675, 19.216], [5.509, 0.518, 16.278], [5.58, 9.769, 19.398], [3.981, 9.406, 23.71], [1.752, 0.936, 15.14], [5.73, 9.723, 21.89], [5.728, 1.75, 21.7], [9.231, 9.723, 21.889], [7.552, 5.668, 19.948], [5.524, 1.12, 18.231], [2.121, 7.937, 19.356], [2.229, 8.256, 23.28], [3.976, 6.966, 23.647], [1.359, 8.47, 15.33], [9.231, 3.006, 23.282], [0.454, 2.821, 19.011], [3.98, 5.591, 22.18], [7.482, 4.157, 23.71], [7.482, 6.964, 23.65], [3.981, 1.716, 23.657], [8.895, 9.146, 19.682], [2.23, 4.475, 21.891], [3.312, 2.832, 19.297], [7.513, 2.772, 19.274], [9.231, 4.47, 21.887], [5.73, 3.006, 23.283], [9.231, 8.255, 23.281], [5.508, 4.154, 18.407], [0.48, 6.964, 23.654], [3.981, 0.344, 22.184], [2.224, 7.002, 21.696], [4.224, 8.333, 19.697], [0.481, 1.716, 23.656], [8.258, 3.252, 14.038], [0.383, 3.204, 16.912], [7.361, 8.287, 16.272], [2.232, 1.754, 21.702], [6.404, 6.369, 17.027], [2.476, 4.656, 19.065], [2.23, 3.008, 23.284], [8.727, 7.96, 17.877], [5.822, 9.214, 17.413], [10.486, 8.956, 16.779], [5.731, 4.474, 21.892], [5.731, 6.999, 21.698], [5.394, 2.567, 19.586], [1.674, 1.555, 17.184], [4.009, 5.355, 20.193], [0.893, 5.533, 19.965], [7.481, 0.341, 22.182], [0.48, 5.593, 22.18], [0.318, 0.493, 20.119], [2.048, 9.679, 18.435], [7.48, 1.714, 23.652], [0.482, 0.343, 22.183], [3.734, 0.634, 15.468], [7.482, 5.59, 22.18], [9.233, 6.999, 21.698], [5.73, 8.256, 23.28], [2.231, 9.727, 21.893], [0.394, 4.637, 12.882], [2.168, 6.525, 16.088], [3.143, 6.503, 18.216], [0.721, 5.841, 14.397], [1.753, 0.693, 13.108], [0.748, 2.73, 14.951], [9.407, 4.765, 17.35], [10.338, 8.086, 13.487], [9.554, 6.117, 18.972], [9.181, 8.174, 15.428], [9.844, 3.451, 11.518], [0.123, 8.177, 19.901], [6.298, 4.586, 15.14], [7.003, 8.346, 19.742], [5.041, 6.965, 12.807], [9.38, 10.349, 18.136], [7.342, 3.728, 17.217], [7.601, 0.282, 20.078], [6.446, 7.254, 14.732], [8.564, 1.278, 15.014], [5.611, 6.475, 19.283], [6.631, 2.08, 15.9]]}, "structure_after_r2SCAN": {"cell_angstrom": [10.5, 10.5, 29.0], "elements": "Si O Si O O O O O O Si O O O O Si Si O Si O Si O O O O Si O Si Si O O Si O O Si Si Si O O O Si O Si O O O Si Si Si Si O O O O O O O O O O O Si Si O O Si O O Si O O O O Hf O O O O O O O O O O O Hf Hf Hf O Hf O O O O O Hf Hf O O Hf O Hf O O O Hf O O O O Hf Hf O O Hf O O O O Hf Hf O O Hf Hf O O Hf O O Hf O O O Hf Hf O O O Hf O Hf O Hf O Ce Dy O O O O O Dy Ce O O O O O Ce O Dy O O Dy Ce O", "tags": "1110101011001010111000011000011000001001101011011110011011100010000111001111212221121112122211122121222212112221222121112112111221111221122122221111111111111111111111", "positions_angstrom": [[6.614, 3.905, 13.516], [1.652, 1.964, 10.634], [4.709, 9.835, 11.594], [9.895, 1.526, 6.218], [5.562, 2.954, 12.76], [2.95, 8.216, 5.496], [4.129, 8.873, 12.762], [3.954, 6.67, 8.921], [9.846, 1.201, 9.998], [2.416, 1.346, 11.904], [7.539, 0.433, 5.449], [5.524, 9.154, 5.421], [1.306, 7.444, 11.963], [8.316, 4.594, 7.861], [7.703, 10.297, 11.627], [4.426, 3.384, 8.744], [8.684, 2.038, 16.818], [7.283, 4.33, 9.058], [3.977, 5.027, 11.945], [0.412, 2.685, 6.761], [1.203, 8.597, 7.407], [1.874, 0.763, 8.385], [1.94, 2.366, 6.344], [7.486, 5.586, 10.056], [7.61, 6.176, 11.556], [10.326, 4.081, 6.196], [7.068, 9.426, 5.891], [8.041, 10.284, 8.491], [0.317, 2.795, 8.39], [4.915, 8.881, 10.265], [5.385, 6.026, 15.286], [9.375, 7.399, 7.441], [2.1, 6.208, 6.99], [9.219, 7.242, 5.824], [4.06, 9.236, 6.15], [2.875, 1.327, 7.195], [8.189, 1.371, 11.936], [3.12, 4.274, 8.415], [8.546, 5.795, 5.499], [8.868, 2.284, 10.753], [6.14, 10.389, 12.062], [1.636, 7.568, 6.217], [6.661, 7.471, 11.644], [5.764, 4.244, 8.39], [7.674, 2.99, 9.907], [4.279, 3.444, 11.872], [8.265, 1.59, 6.326], [3.919, 8.291, 9.134], [1.322, 7.507, 10.388], [4.498, 3.014, 10.322], [7.67, 10.063, 10.021], [0.289, 7.352, 5.291], [3.415, 0.221, 6.152], [9.063, 6.262, 12.242], [2.47, 8.542, 9.818], [9.588, 9.929, 8.155], [6.71, 5.16, 12.495], [3.018, 2.697, 12.579], [8.679, 9.453, 12.545], [7.849, 1.303, 7.905], [10.303, 8.498, 8.205], [2.657, 5.803, 8.465], [1.558, 6.067, 9.626], [7.112, 9.356, 7.523], [8.732, 4.411, 6.318], [4.313, 8.902, 7.702], [8.168, 8.371, 5.29], [0.803, 1.593, 9.34], [3.651, 0.491, 11.305], [10.438, 8.097, 9.76], [4.19, 2.051, 7.841], [7.878, 3.098, 5.825], [1.617, 0.979, 18.861], [6.905, 9.996, 15.05], [1.438, 4.4, 16.759], [9.994, -0.041, 15.282], [-0.026, 4.025, 23.297], [3.863, 6.178, 14.855], [3.476, 4.026, 23.298], [-0.025, 9.274, 23.298], [8.727, 1.616, 21.288], [3.484, 0.324, 19.674], [0.395, 7.128, 17.324], [6.976, 9.273, 23.297], [8.75, 1.543, 18.882], [5.268, 0.436, 15.919], [5.117, 9.682, 18.992], [3.477, 9.274, 23.298], [1.477, 0.409, 14.959], [5.226, 9.591, 21.478], [5.224, 1.618, 21.288], [8.727, 9.591, 21.477], [7.074, 5.546, 19.542], [5.126, 1.071, 17.858], [1.642, 7.756, 19.04], [1.725, 8.124, 22.868], [3.472, 6.834, 23.235], [1.246, 8.715, 15.189], [8.727, 2.874, 22.87], [0.088, 2.698, 18.684], [3.476, 5.459, 21.768], [6.978, 4.025, 23.298], [6.978, 6.832, 23.238], [3.477, 1.584, 23.245], [8.37, 8.979, 19.378], [1.725, 4.343, 21.479], [2.884, 2.69, 18.897], [7.093, 2.697, 18.938], [8.727, 4.338, 21.475], [5.226, 2.874, 22.871], [8.727, 8.123, 22.869], [5.09, 4.059, 17.945], [-0.024, 6.832, 23.242], [3.477, 0.212, 21.772], [1.72, 6.87, 21.284], [3.744, 8.225, 19.26], [-0.023, 1.583, 23.244], [8.09, 3.405, 13.89], [0.012, 2.991, 16.605], [7.093, 8.21, 15.894], [1.728, 1.621, 21.29], [6.066, 6.338, 16.716], [2.0, 4.485, 18.696], [1.726, 2.876, 22.872], [8.28, 7.815, 17.605], [5.504, 9.147, 17.044], [10.141, 8.932, 16.686], [5.227, 4.342, 21.48], [5.227, 6.867, 21.286], [4.961, 2.557, 19.179], [1.326, 1.382, 16.829], [3.564, 5.145, 19.791], [0.43, 5.448, 19.565], [6.977, 0.209, 21.77], [-0.025, 5.461, 21.768], [-0.15, 0.374, 19.734], [1.451, 9.502, 18.056], [6.976, 1.582, 23.24], [-0.023, 0.211, 21.771], [3.474, 0.414, 15.181], [6.978, 5.458, 21.768], [8.729, 6.867, 21.286], [5.226, 8.124, 22.868], [1.727, 9.595, 21.481], [-0.31, 4.326, 13.239], [1.879, 6.481, 15.818], [2.707, 6.349, 17.892], [0.426, 5.929, 14.235], [1.501, 0.562, 12.946], [0.121, 2.514, 14.624], [9.013, 4.604, 16.938], [10.157, 8.042, 13.334], [9.086, 5.968, 18.548], [8.967, 8.003, 15.228], [9.777, 3.455, 11.379], [-0.362, 8.057, 19.514], [5.958, 4.551, 14.883], [6.489, 8.222, 19.416], [4.753, 6.923, 12.46], [8.89, 10.194, 17.831], [6.977, 3.578, 16.848], [7.118, 0.16, 19.674], [6.15, 7.17, 14.397], [8.339, 1.179, 14.595], [5.133, 6.38, 18.89], [6.359, 2.01, 15.434]]}, "notes_on_the_results": {"known_limit": "Where our DFT code holds a lanthanide's 4f shell in the core, it uses pslibrary's PAW files with an added f projector. That projector was set by agreement with VASP, so a repeat in VASP isn't wholly independent. "}, "run_times": ["melt and quench of 2 cells with the learned potential PET-MAD, 64 runs (166 atoms): 2,069 to 6,482 s each on 4 vCPUs (AMD EPYC, Intel Xeon).", "r²SCAN relaxation in our DFT code, 128 runs (166 atoms): 449 to 12,205 s each on 16 vCPUs (AMD EPYC, Intel Xeon).", "HSE06 single point in our DFT code, 3 runs (166 atoms): 586 to 864 s each on 16 vCPUs (AMD EPYC, Intel Xeon)."]}